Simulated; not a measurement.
{"formula": "TiCoSb", "space_group": "F-43m", "property": "point defect", "of": {"defect": "Se on Sb's site"}, "method": {"name": "r²SCAN supercell at one k-point, searched from several starting structures in PBEsol, corrected for its size, and set against HSE06's band edges", "program": "VASP 6.6.1, with our DFT code for the band edges and the permittivity, and pydefect 0.10.1 for the correction", "known_error": "Twenty donors' levels were 0.15 eV from measured ones on average, but the seven deeper than 0.1 eV were 0.4 off and the worst 1.4; formation energies were 0.5 eV off for Schottky and Frenkel pairs, nearly all in halides, and a like calculation of neutral oxygen vacancies was 0.8 eV off."}, "notes": ["Charges from +1 to −1 were calculated, in a supercell of 48 atoms whose images lie 10.1 Å apart. There, at one mean-value k-point, away from Γ, VASP relaxed eight defect structures with PBEsol, and then, with r²SCAN, the best at each charge that the defect held. A relaxation stops, often at its first step in the second functional, once it is predicted to gain under 4 meV more in the first or 8 meV in the second, and that gain is counted. One that runs out of steps may have up to 50 meV left. The size correction (after Kumagai and Oba) uses a static permittivity of 29.", "Only the nearest neighbours are listed, so longer bonds may be left out. HSE06 may make the gap of a non-magnetic compound of Co far too wide, as it does pyrite's by over 1 eV, so levels may lie nearer one edge or both than is given. The edges' error also passes into the formation energies of charged states, and of those with a shallow or localised carrier.", "The remaining notes are on the crystal's structure and ground state.", "The gap in r²SCAN is typically 20 to 30% too narrow, by our tests."], "caution": "Some of these results are doubtful; see the notes after them.", "structure": {"cell": {"a": 5.853}, "sites": [["Ti", "4a", 0, 0, 0], ["Co", "4c", 0.25, 0.25, 0.25], ["Sb", "4b", 0.5, 0.5, 0.5]], "relaxed_in": "r²SCAN", "starting_structure": "a calculated one from the Materials Project"}, "values": {"host_band_gap_eV": 1.41, "stable_charges": [1, 0], "further_charges_may_be_stable": true, "transition_levels": [{"charges": "+1/0", "above_valence_band_eV": 1.37, "below_conduction_band_eV": 0.03, "kind": "shallow donor"}], "formation_energy_with_fermi_level_at_valence_band_top_eV": {"+1": -0.13, "0": 1.25}, "formation_energy_with_fermi_level_in_mid_gap_eV": 0.58, "growth_for_these_energies": {"favours_the_defect": "most", "chemical_potentials_from_elements_at_0_K_eV": {"Se": -1.78, "Sb": -1.16}, "in_equilibrium_with": ["elemental Co", "solid TiCo from the Materials Project", "solid Ti₃Se₄ from the Materials Project"]}}, "ground_state": {"method": "r²SCAN", "program": "our DFT code", "energy_above_hull_meV_per_atom": 0, "magnetic_order": "none"}, "notes_on_the_results": {"notes": ["Aligned by the mean electrostatic potential, HSE06's valence-band top lies 0.24 eV below r²SCAN's, and its conduction-band bottom 0.02 eV below r²SCAN's, whose gap is 1.19 eV with the supercell's settings. These values leave out spin–orbit coupling, which narrows the ground state's gap by 0.02 eV. Unless it is said below, a deep level stays put while those edges move, so its depth changes by that edge's shift.", "The level (+1/0) is shallow: no deeper state of its electron was found by a search that began in PBEsol, and a hydrogen-like model with a calculated band mass of 2 free-electron masses binds it by roughly 0.032 eV.", "At a charge of +1, it has 4 Co at 2.44 Å and 6 Ti at 2.90 Å, where Sb had 4 Co at 2.53 Å and 6 Ti at 2.93 Å.", "This method can miss carriers that trap themselves on low-spin Co in its oxides, so it may miss one on Co here, and a shallow level may in truth be deep. At a charge of −1 the extra electrons spread widely from each of the search's usual starting structures that settled in PBEsol, whose conduction band lies too low. So four distorted starting structures were relaxed again at a k-point where that band lies 0.17 eV higher. None gave a settled structure with those electrons localised in the gap. A DX centre isn't ruled out.", "With the Fermi level less than 0.13 eV above the valence-band top its energy is below zero, so it would form until it had pushed the Fermi level back."]}, "run_times": {"this_property": ["Our DFT code, r²SCAN single point (3 atoms, 6×6×6 k-mesh): 4 s on 4 vCPUs (Intel Xeon 6975P-C).", "Our DFT code, HSE06 single point with band energies (3 atoms, 7×7×7 k-mesh, bands at 5 k-points): 44 s on 16 vCPUs (AMD EPYC).", "Our DFT code, r²SCAN single point with band energies (3 atoms, 7×7×7 k-mesh, bands at 4 k-points): 5 s on 4 vCPUs (AMD EPYC).", "Our DFT code, r²SCAN DFPT Γ-point phonons, permittivity and Born charges with their ground state (3 atoms, 7×7×7 k-mesh, further k-points of its own for the field's response): 8 s on 4 vCPUs (AMD EPYC).", "pydefect, finite-size charge corrections, 7 runs: 3 to 4 s each on 4 vCPUs (AMD EPYC), summing to 22 s.", "Its runs, timed or not, include those on the perfect crystal, and any on an element, but not those behind its hull of competing phases."]}}